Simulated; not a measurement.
{"property": "capture of carriers at a defect's level", "host": "4H-SiC", "formula": "SiC", "space_group": "P6_3mc", "defect": "Al on a site of Si next to Be on a site of Si", "symbol": "Al_Si–Be_Si", "level": "(-1/-2)", "lies_on": "the hexagonal site of Si and the hexagonal site of Si", "method": "Every value is calculated by DFT, and not measured, in our plane-wave PAW DFT code. Each is under its method's name: the screened hybrid HSE06; DD-r²SCAN, which is r²SCAN with a share of 1/ε∞ = 0.151 of unscreened exact exchange; the middle-range hybrid HISS; or plain r²SCAN, whose gap is too narrow. The cell has 160 sites, on r²SCAN's lattice, with a shifted 2×2×2 k-mesh and smooth cutoffs centred on 390 eV (HSE06, DD-r²SCAN, HISS and r²SCAN). Each charge's start came from a search of many sites, shapes and spins in r²SCAN and HSE06, on an earlier build. HSE06 relaxed those starts. To find two states that a downhill path joins, one charge's structure is then given the other charge and relaxed. Each method relaxed both states at those spins, and followed each along the line through the minima, with closed shells kept unpolarised. Lower electronic states were searched for at both minima's structures, and not at the other points. The points take a looser SCF tolerance than the default, which moved a test's energy by under 0.2 meV. Where the carrier leaves its orbital on the defect, the difference of the two curves is extended as a straight line. Levels have Kumagai and Oba's correction (Phys. Rev. B 89, 195205), and count from that method's own band edges. The ions beyond the cell are added, as a second vibration that a point charge displaces, to the relaxation energies, Huang–Rhys factors, light, barriers and cross-sections. Cross-sections follow Alkauskas, Yan and Van de Walle (Phys. Rev. B 90, 075202), on each method's anharmonic curves. All take HSE06's electron–phonon coupling with the bands within 26 meV of the edge, uncorrected for the cell's charge, and a point charge's Sommerfeld factor at HSE06's harmonic mean mass. That analysis is by our own code. There is no spin–orbit coupling, dispersion term, vibrational entropy or narrowing of the gap by vibrations.", "lab_check": {"result": "This kind missed most of the marks that were set before it was compared with measurements. Only its levels passed. The figures are HSE06's, mostly for Si, Ge and GaN, and no gate oxide or silicon nitride was checked.", "levels": "Passed in HSE06 and DD-r²SCAN, and missed in the other two. 55 of 57 were found, and missed by 0.13 eV on average (10% of the gap), and by up to 0.67. DD-r²SCAN's missed by 0.13, HISS's by 0.18 and r²SCAN's by 0.28. Differences within a host missed by 0.14 eV, which is 90% of their mean size, though those over 0.2 eV had the right sign in 93% of pairs. The only three in oxides (Ga₂O₃ and ZnO) were all about 0.4 eV too shallow (34 to 71% of their depth). HSE06's gaps of GaN and AlN are 8% too narrow, and the other hybrids' 5 to 16% too wide. Oxides' gaps may be further off.", "relaxation_energies": "Missed. 20 were too large by 0.17 eV on average (53% of the measured mean), as an offset and not a factor, and the other hybrids' were larger still. In GaN about 0.07 eV of that comes from how the measured ones are defined. Changes within a host were good to 28%, and those over 0.1 eV had the right sign in 96% of pairs. Ten phonon energies were 37% too low, largely as they leave out the ions beyond the cell.", "light": "Missed. All 16 energies were too low, by 0.45 eV on average (17%; DD-r²SCAN's missed by 12% and HISS's by 11%) and by up to 1.3 in ZnO, though changes over 0.2 eV within a host all had the right sign. Ten widths in GaN were within 11% on average, but their order was unreliable.", "cross_sections": "Missed badly. 30 of 44 got a value. The 16 that release under three times their relaxation energy were off by a median factor of 10, and by up to 10⁵. The other 14 were off by a median factor of about 6,000, and by up to 10¹⁰ or more, nearly all too low, as were all 7 at attractive centres.", "barriers": "Missed. The cross-sections' own had a value for only 11, which missed by 0.02 eV on average, or as much as their size. Of the 16 classical barriers on the curves, 8 were under 0.1 eV, and the rest were 0.12 to 2.3 eV. So a high barrier or a small cross-section here doesn't show that the real capture is slow."}, "known_error": "A random sample, of 69 levels of 25 defects, was repeated in HSE06 in a cell about twice as large, at one k-point. In gaps over 2 eV the levels moved by 0.3% of the gap on average, the relaxation energies by 1.5% of their mean and the barriers by 5% of theirs. In narrower gaps those were 1.3%, 7% and 27%, the last mostly in a few cases. Cross-sections typically moved under twofold, but at worst by over 10⁵ (in Ge). By the later, fuller set of those repeats, about one in nine distances between the minima, and one in seven Huang–Rhys factors, moved by 10% or more. Searching 26 crossings in all coordinates changed their barriers by about 20% of their mean, and lowered 5 by over 0.1 eV. In a small cell, VASP's HSE06 repeated 172 sums of the two relaxation energies to 0.3% of their mean in the wider gaps, and to 0.5% in the narrower. In one more it ended in another electronic state, and was 55% higher. A barrier that rests on an extended curve is rough. Searching 61 defects again, with three times the random moves, found a lower state at 7 of their 183 stable charges (4%).", "definitions": "Q is the mass-weighted distance along the straight line from the higher charge's minimum (x = 0) to the lower's (x = 1). A charge's relaxation energy is its energy at the other's structure above its own minimum. Its phonon energy is from the cell's curvature along Q about that minimum, and its Huang–Rhys factor counts the phonons in its relaxation. A barrier on the curves is the least classical energy at which the two states meet, with the carrier at its band's edge. Tunnelling or a crossing off the line can make a real activation energy far lower, and a repulsive centre's field adds to it. Marcus's is (released − λ)²/4λ, for the mean relaxation energy λ, where the two are within twofold. A capture is inverted if it releases more than the final charge's relaxation energy. Light's energies are vertical ones, between the level and that band's edge. They're given where they lie in the gap and both charges keep the carrier on the defect, and don't show that it glows. A width is at half height, for a Gaussian. It takes one vibration along the line for all those in the cell, and so is narrower than they would give wherever soft and stiff ones both take part. A cross-section is for direct capture by many phonons alone, into one final structure, and is the coefficient over √(3kT/m), with the density-of-states mass. It leaves out capture through excited or hydrogen-like states, other vibrations, Auger capture and light, so a real one can be far larger. The carrier is taken to be in its band, though many oxides trap holes by themselves. A host's atom between the sites, with an empty site beside it, has sometimes just swung aside by about 1 Å, with its bonds whole. A small v is a vacancy.", "notes_with_values_in_HSE06_unless_they_name_another_method": ["Some of these results are doubtful; see the notes after them."], "band_gap_eV": {"HSE06": 3.14, "DD-r²SCAN": 3.5, "HISS": 3.68, "r²SCAN": 2.61}, "level_above_valence_band_eV": {"HSE06": 1.04, "DD-r²SCAN": 1.17, "HISS": 1.24, "r²SCAN": 0.8}, "distance_between_the_minima_u½Å": {"HSE06": 0.82, "DD-r²SCAN": 0.83, "HISS": 0.94, "r²SCAN": 0.77}, "longest_move_of_an_atom_Å": {"HSE06": 0.15, "DD-r²SCAN": 0.15, "HISS": 0.15, "r²SCAN": 0.16}, "part_of_each_relaxation_energy_from_ions_beyond_the_cell_eV": 0.09, "states": [{"charge": -1, "net_spin_μB": 2, "structure_in_HSE06": "One Al lies on a 4-fold site of Si, with 4 C at 1.96 to 2.02 Å. One Be lies on a 4-fold site of Si, with 4 C at 1.77 to 2.20 Å. Those two atoms are 3.03 Å apart.", "relaxation_energy_eV": {"HSE06": 0.36, "DD-r²SCAN": 0.37, "HISS": 0.47, "r²SCAN": 0.27}, "phonon_energy_meV": {"HSE06": 59, "DD-r²SCAN": 60, "HISS": 62, "r²SCAN": 52}, "Huang_Rhys_factor": {"HSE06": 5.3, "DD-r²SCAN": 5.4, "HISS": 6.9, "r²SCAN": 4.2}}, {"charge": -2, "net_spin_μB": 1, "structure_in_HSE06": "One Al lies on a 4-fold site of Si, with 4 C at 1.94 to 1.99 Å. One Be lies on a 4-fold site of Si, with 3 C at 1.77 to 1.84 Å. Those two atoms are 3.06 Å apart.", "relaxation_energy_eV": {"HSE06": 0.43, "DD-r²SCAN": 0.45, "HISS": 0.56, "r²SCAN": 0.27}, "phonon_energy_meV": {"HSE06": 66, "DD-r²SCAN": 67, "HISS": 69, "r²SCAN": 63}, "Huang_Rhys_factor": {"HSE06": 5.9, "DD-r²SCAN": 6.1, "HISS": 7.6, "r²SCAN": 3.6}}], "electron_capture": {"reaction": "Al_Si–Be_Si(-1) + e⁻ → Al_Si–Be_Si(-2)", "centre": "repulsive", "energy_released_eV": {"HSE06": 2.1, "DD-r²SCAN": 2.33, "HISS": 2.44, "r²SCAN": 1.81}, "barrier_rests_on_an_extended_curve_in": "HSE06, DD-r²SCAN, HISS and r²SCAN", "Marcus's_barrier_eV": {"HSE06": 1.85, "DD-r²SCAN": 2.25, "HISS": 1.78, "r²SCAN": 2.19}, "emitted_light_eV": {"HSE06": 1.67, "DD-r²SCAN": 1.88, "HISS": 1.87, "r²SCAN": 1.54}, "its_width_at_0_K_eV": {"HSE06": 0.43, "DD-r²SCAN": 0.45, "HISS": 0.49}, "absorbed_light_that_frees_the_carrier_eV": {"HSE06": 2.46, "DD-r²SCAN": 2.7, "HISS": 2.91, "r²SCAN": 2.08}, "doubts_on_the_cross_section": "In HSE06 the capture releases over three times its relaxation energy, where one vibration gives far too little, and other routes usually take over.", "direct_multiphonon_cross_section_at_300_K_cm²": {"HSE06": "under 1e-24", "DD-r²SCAN": "under 1e-24", "HISS": "under 1e-24", "r²SCAN": "under 1e-24"}, "in_HSE06": {"coupling_eV_per_u½Å": 0.0072, "coupling_taken_at": "Al_Si–Be_Si(-2)", "Sommerfeld_factor_at_300_K": 0.014}}, "hole_capture": {"reaction": "Al_Si–Be_Si(-2) + h⁺ → Al_Si–Be_Si(-1)", "centre": "attractive", "energy_released_eV": {"HSE06": 1.04, "DD-r²SCAN": 1.17, "HISS": 1.24, "r²SCAN": 0.8}, "barrier_rests_on_an_extended_curve_in": "HSE06, DD-r²SCAN, HISS and r²SCAN", "Marcus's_barrier_eV": {"HSE06": 0.27, "DD-r²SCAN": 0.36, "HISS": 0.26, "r²SCAN": 0.25}, "emitted_light_eV": {"HSE06": 0.68, "DD-r²SCAN": 0.81, "HISS": 0.77, "r²SCAN": 0.53}, "its_width_at_0_K_eV": {"HSE06": 0.36, "DD-r²SCAN": 0.36, "HISS": 0.4, "r²SCAN": 0.31}, "absorbed_light_that_frees_the_carrier_eV": {"HSE06": 1.47, "DD-r²SCAN": 1.62, "HISS": 1.81, "r²SCAN": 1.07}, "doubts_on_the_cross_section": "An attractive centre often captures much faster through its hydrogen-like states.", "direct_multiphonon_cross_section_at_300_K_cm²": {"HSE06": 7.3e-15, "DD-r²SCAN": 1.4e-15, "HISS": 5.1e-15, "r²SCAN": 2.2e-14}, "its_range_among_the_hybrids_in_decades": 0.7, "in_HSE06": {"coupling_eV_per_u½Å": 0.13, "coupling_taken_at": "Al_Si–Be_Si(-1)", "Sommerfeld_factor_at_300_K": 27.0, "coefficient_at_300_K_cm³_per_s": 6.7e-08, "cross_section_cm²": {"150 K": 1.1e-14, "450 K": 7.7e-15}, "its_activation_energy_near_300_K_eV": -0.01}}, "agreement_between_methods": {"the_level_lies": {"in the gap's lower half": "HSE06, DD-r²SCAN, HISS and r²SCAN"}, "the_lower_barrier_on_the_curves_is": {"the hole's": "HSE06, DD-r²SCAN, HISS and r²SCAN"}, "the_electron's_capture_is": {"inverted": "HSE06, DD-r²SCAN, HISS and r²SCAN"}, "the_hole's_capture_is": {"inverted": "HSE06, DD-r²SCAN, HISS and r²SCAN"}, "range_of_λ_among_the_hybrids_as_percent_of_its_mean": 28}, "atoms_in_HSE06": {"orbital_that_takes_the_carrier": "By Löwdin's projections at x = 0.5 and one k-point, which can make like atoms differ, it has 35% on C2 (mostly p), 18% on C3 (mostly p) and 8% on C6 (mostly p), and 5% on the half of the atoms that is furthest from the defect.", "bonds_and_near_distances_that_change_most_Å_from_-1_to_-2": ["C3–Be1 1.894 → 1.813", "C2–Al1 2.016 → 1.939", "C2–Be1 1.849 → 1.775", "C1–Be1 1.770 → 1.837", "C3–Si2 1.878 → 1.838", "C2–Si1 1.849 → 1.817"], "columns": "atom | place at x = 0, in Å from the defect's middle | move to x = 1, in Å | moments at x = 0 and 1, in μB | Bader charges likewise", "nearest_atoms": ["Al1 | -0.82 1.27 -0.06 | 0.04 0.02 -0.02 | 0.06 0.00 | 2.36 2.37", "Be1 | 0.82 -1.27 0.06 | 0.13 0.04 -0.07 | 0.11 0.05 | 1.64 1.66", "C1 | 0.71 -1.35 1.82 | 0.01 0.00 -0.01 | 0.05 0.03 | -2.88 -2.88", "C2 | 0.83 0.38 -0.78 | -0.04 0.00 0.04 | 0.38 0.04 | -2.55 -2.92", "C3 | 2.26 -2.22 -0.73 | 0.01 -0.03 0.01 | 0.20 0.03 | -2.70 -2.88", "C4 | -2.44 0.39 -0.75 | 0.00 0.01 0.00 | 0.01 0.00 | -2.92 -2.92", "C5 | -0.82 1.31 1.90 | 0.00 0.01 0.00 | 0.01 0.00 | -2.91 -2.92", "C6 | -0.81 3.15 -0.75 | -0.02 0.02 0.00 | 0.06 0.00 | -2.85 -2.92", "C7 | -0.94 -2.30 -0.76 | -0.03 -0.02 -0.01 | 0.44 0.48 | -2.39 -2.35", "Si1 | 2.28 1.30 -0.09 | -0.05 -0.02 -0.02 | 0.04 0.01 | 2.85 2.85", "Si2 | 2.24 -3.98 -0.08 | 0.02 0.00 -0.01 | 0.03 0.00 | 2.84 2.86", "Si3 | 0.74 0.42 -2.62 | 0.00 -0.01 0.06 | 0.03 0.00 | 2.87 2.86"]}, "curves_in_HSE06": {"columns": "x | Q in u½Å | the cell's energy in eV above its own minimum, of Al_Si–Be_Si(-1) | of Al_Si–Be_Si(-2). Brackets mark a point that the curve leaves out, as one charge's electrons are changing their state there or before it, and a dash one that wasn't obtained.", "points": ["-3.29 | -2.70 | 2.600 | –", "-2.32 | -1.91 | 1.369 | –", "-1.47 | -1.21 | 0.583 | –", "-0.71 | -0.58 | 0.140 | (0.481)", "0.00 | 0.00 | 0.000 | 0.339", "0.25 | 0.21 | 0.018 | 0.193", "0.50 | 0.41 | 0.070 | 0.087", "0.75 | 0.62 | 0.155 | 0.022", "1.00 | 0.82 | 0.270 | 0.000", "1.63 | 1.34 | (0.634) | 0.144", "2.29 | 1.89 | – | 0.603", "2.97 | 2.44 | – | 1.400", "3.68 | 3.02 | – | 2.597"]}, "host_crystal": {"primitive_cell_Å": ["3.0779 0.0000 0.0000", "-1.5390 2.6655 0.0000", "0.0000 0.0000 10.0772"], "supercell_matrix": [[0, 4, 0], [2, -1, -1], [-5, -2, 0]], "nearest_image_Å": 12.3, "means_over_directions_in_r²SCAN": {"optical_permittivity": 6.64, "static_permittivity": 10.0, "mean_longitudinal_optical_phonon_meV": 121}, "masses_of_one_band_and_valley_in_HSE06": {"electron": {"density_of_states": 0.35, "harmonic_mean": 0.34}, "hole": {"density_of_states": 1.6, "harmonic_mean": 0.68}}}, "notes_on_the_results": {"notes_with_values_in_HSE06_unless_they_name_another_method": ["In the search for starts Al_Si–Be_Si(-1) had another spin within 0.1 eV, so its spin is undecided.", "In r²SCAN the search's lowest Al_Si–Be_Si(-1) had a net spin of 0 μB, but that method's values here are at HSE06's spin.", "This Al_Si–Be_Si(-2) lies 0.19 eV above the lowest that was found at that charge, which lies on the hexagonal site of Si and the quasi-cubic site of Si. The level between the two charges' lowest states, which needs a change of site, is at 0.85 eV from the valence band's edge.", "In the search for starts this pair at -2 lay above its separated parts at every Fermi level, so there it isn't bound, and would last only while they can't move.", "In r²SCAN the carrier changes its orbital on the defect between the minima. The curves keep to one orbital, so barriers beyond that change are less sure."]}, "run_times": ["HSE06 relaxation and search for lower electronic states in our DFT code, 4 runs (160 atoms): 24 to 34 s each on one H100.", "HSE06 in our DFT code: both charges' relaxations, the points of both curves, and the searches for lower electronic states (160 atoms): 175 s on one H100.", "HSE06 relaxation of the perfect supercell, and band edges in the primitive cell, in our DFT code (160 atoms): 12 s on one H200.", "HSE06 electron–phonon couplings with the band edges in our DFT code (160 atoms): 114 s on one H100.", "DD-r²SCAN in our DFT code: both charges' relaxations, the points of both curves, and the searches for lower electronic states (160 atoms): 220 s on one H100.", "DD-r²SCAN relaxation of the perfect supercell, and band edges in the primitive cell, in our DFT code (160 atoms): 15 s on one H100.", "HISS in our DFT code: both charges' relaxations, the points of both curves, and the searches for lower electronic states (160 atoms): 249 s on one H100.", "HISS relaxation of the perfect supercell, and band edges in the primitive cell, in our DFT code (160 atoms): 33 s on one H200.", "r²SCAN in our DFT code: both charges' relaxations, the points of both curves, and the searches for lower electronic states (160 atoms): 1,266 s on 32 vCPUs (AMD EPYC 9755).", "r²SCAN relaxation of the perfect supercell, and band edges in the primitive cell, in our DFT code (160 atoms): 17 s on 32 vCPUs (AMD EPYC)."]}